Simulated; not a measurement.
{"formula": "SrIrPdGaSn", "space_group": "P4/nmm", "property": "optical response and colour of a metal", "method": {"name": "r²SCAN", "program": "dft", "known_error": "In our tests on 21 metals, its reflectance near 633 nm missed the measured one by 4 percentage points in the median, but by 19 to 28 in copper, TiN and AuAl₂, and in an earlier test by 38 in VN."}, "notes": ["The spectrum is that of independent particles, without local fields or spin–orbit coupling. The free electrons' damping isn't calculated, but taken as 0.1 eV. The transitions between bands are smeared by 0.1 eV, and their lifetimes, which would smooth peaks and dips, are left out.", "A reflectance is a flat surface's at normal incidence, and the colour is that of its mirror reflection in daylight. They and ε are means over polarisations. The film is free-standing and has that mean ε, and the sunlight is AM1.5G. The sphere is far smaller than the wavelength, and a value for a range is a mean over photon energy.", "The lowest plasmon is taken as the first energy at which ε₁ rises through zero with an ε₂ under 2, or under 5 if that zero is sharp. The strongest peak of energy loss can lie far higher. Over 8 eV ε₁ often grazes zero, so the plasmon can be many eV wide, and another zero could have counted. Its energy hasn't been tested against measurement."], "structure": {"origin_choice": 2, "cell": {"a": 4.418, "c": 10.798}, "sites": [["Sr", "2c", 0.25, 0.25, 0.2525], ["Ir", "2a", 0.75, 0.25, 0], ["Pd", "2c", 0.25, 0.25, 0.6168], ["Ga", "2b", 0.75, 0.25, 0.5], ["Sn", "2c", 0.25, 0.25, 0.8677]], "relaxed_in": "r²SCAN", "starting_structure": "a calculated one from the Open Quantum Materials Database"}, "values": {"unscreened_plasma_energy_of_free_electrons_eV": 4.3, "least_unscreened_plasma_energy_over_polarisations_eV": 3.63, "polarisation_of_plasmon_and_onset": "across c", "lowest_plasmon_eV": 12.62, "interband_onset_eV": null, "reflectance_percent": {"450 nm": 47, "550 nm": 57, "633 nm": 58, "650 nm": 57}, "permittivity_at_633_nm": {"ε1": -5.3, "ε2": 16}, "interband_ε2": {"0.5 eV": 70, "0.75 eV": 46, "1 eV": 24, "1.25 eV": 22, "1.5 eV": 17, "2 eV": 15, "3 eV": 8.1, "5 eV": 5.4}, "plasmonic_quality_−ε1/ε2_at_633_nm": 0.34, "colour_CIELAB": {"L*": 80, "a*": -1, "b*": 9, "C*": 9}, "sunlight_absorbed_by_an_opaque_piece_percent": 39, "daylight_through_a_10_nm_film_percent": 33, "width_of_hyperbolic_range_eV": 0.0, "absorption_of_a_small_sphere_in_water_um2_per_um3": {"400 to 700 nm": 26, "700 to 1350 nm": 6.6}, "mean_interband_ε2_from_800_to_2500_nm": 32}, "ground_state": {"method": "r²SCAN", "program": "dft", "energy_above_hull_meV_per_atom": 75, "magnetic_order": "none"}, "notes_on_the_results": {"notes": ["The free electrons' plasma energy is 4.30 eV (4.6 across c and 3.6 along c). The plasmon is given for light polarised across c, where the crystal conducts best. That polarisation's ε₁ first rises through zero at 4.77 eV, but with an ε₂ of 4.3 that is too damped to count as a plasmon. With such a loss a zero counts only if its width is under a fifth of its energy, and this one's width is 2.32 eV. The lowest zero that is sharp, or has little loss, is the plasmon at 12.62 eV.", "For light polarised across c, the ε₂ of the transitions between bands is already over 1 at 0.3 eV, the lowest energy that is looked at, so no onset is given. A clear window, in which it stays under 1 just above the plasmon, is looked for only where the plasmon lies under 5 eV.", "At 633 nm, depending on the polarisation, it reflects 58% across c and 56% along c, a contrast of 2 points.", "The absorption of a small sphere of it in water has no strong, clear peak between 0.5 and 5 eV, but rises to 58 μm² per μm³ by 5 eV. The sphere's plasmon needs ε₁ near −3.5 and a small ε₂.", "From 3.01 eV to 4.76 eV, ε₁ is negative for one polarisation and positive for another, and that is the widest of several such stretches. But to count as hyperbolic it has to be larger in size than ε₂ in both, and no such range is 0.05 eV wide. Within that stretch it comes nearest at 3.53 eV, where ε is −2.8 + 6.2i across c and 2.2 + 4.7i along c."]}, "run_times": {"this_property": ["r²SCAN single point with independent-particle optics (10 atoms, 294 k-points, 147-point k-mesh for the optics, 167 bands, k·p interpolation between the k-points): 2.2 min on 4 vCPUs (Intel Xeon)."]}}